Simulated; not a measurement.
{"formula": "BaCrO3", "space_group": "P6_3/mmc", "property": "orbital make-up of the electronic states", "method": {"name": "r²SCAN+U (U = 1 eV on Cr), with Löwdin's projections of the states", "program": "our DFT code", "known_error": "In our tests on eleven compounds of Cr to Ni, VASP's U, which acts on other orbitals than our DFT code's, gave the d states 1 to 9 points more of the valence edge, in one made the lowest empty state another band's, and moved the d states' centre up by up to 0.4 eV and the anion's p down by up to 0.6 in the five where those were compared, while another choice of orbitals often changes a share by 10 to 60% of itself."}, "notes": ["Our DFT code projects the states on free atoms' orbitals, made orthogonal by Löwdin's method, and our own script averages over energy, so counts and shares are approximate.", "A shell's centre is the mean energy of the middle 80% of its filled states, over all its element's atoms, and its marks are the means around their 10% and 90% points. Its count includes its share of the bonds, so a formally empty shell has one too.", "What a shell has below the lowest energy that is counted, as in the 2s bands of N, O and F, is left out, so its count can be short.", "Energies are from the Fermi level, and states are counted down to −12 eV, or −17 for Ba 5p. A shell may have gaps between its marks, so its centre is a mean and needn't be a level. Weight in a distant band can pull a mark far out, and the centre too.", "The U lowers the filled states of the shell that it acts on and raises the empty ones, so these figures depend on its size.", "Densities of states are of both spins, and are converged to about 5%, except beside narrow peaks and in dips. Those at the Fermi level are averaged over about 0.1 eV, so beside a steep edge they take in its tail.", "The rest of the states lies in shells that aren't named, such as most elements' outer s, or in no orbital, as between the atoms. Most metals' empty p shells aren't projected on, so their neighbours' counts and shares take in part of that weight.", "The empty d shell of Ba is projected on for the shares, and not for the counts.", "The d shell of Ba is wide enough to take in part of the neighbours' states, so its weight at the Fermi level can be too high.", "These states are calculated without spin–orbit coupling, which would split Ba 5p.", "The remaining notes are on the crystal's structure and ground state.", "r²SCAN+U can choose the wrong magnetic order, or give one to a crystal that really has none."], "caution": "The crystal's structure or ground state is in some doubt; see the notes after the results.", "values": {"filled_shells": {"Ba 5p": {"electrons_per_atom": 5.9, "centre_eV": -10.98, "lower_mark_eV": -11.4, "upper_mark_eV": -9.1}, "Cr 3d": {"electrons_per_atom": 4.0, "centre_eV": -3.32, "lower_mark_eV": -5.2, "upper_mark_eV": -0.5}, "O 2p": {"electrons_per_atom": 5.0, "centre_eV": -3.03, "lower_mark_eV": -5.1, "upper_mark_eV": -1.1}}, "states_at_the_fermi_level_per_eV_per_atom": 0.2, "mean_states_per_eV_per_atom_in_ranges_from_the_fermi_level": {"−1.5 to 0 eV": 0.55, "−0.3 to 0 eV": 0.25, "0 to 0.3 eV": 0.24, "0 to 1.5 eV": 0.13}, "shares_at_the_fermi_level_percent": {"Cr 3d": 48, "O 2p": 44, "Ba 5d": 3, "the rest": 4}, "states_at_the_fermi_level_per_eV_per_atom_of_its_element": {"Ba 5d": 0.032, "Cr 3d": 0.47, "O 2p": 0.14}}, "structure": {"cell": {"a": 5.641, "c": 13.68}, "sites": [["Ba", "2b", 0, 0, 0.25], ["Ba", "4f", "1/3", "2/3", 0.0931], ["Cr", "2a", 0, 0, 0], ["Cr", "4f", "1/3", "2/3", 0.6534], ["O", "6h", 0.5213, 0.0426, 0.25], ["O", "12k", 0.1709, 0.3418, 0.5822]], "relaxed_in": "r²SCAN+U (U = 1 eV on Cr)", "starting_structure": "a calculated one from the Materials Project"}, "ground_state": {"method": "r²SCAN+U", "program": "our DFT code", "energy_above_hull_meV_per_atom": 65, "magnetic_order": "ferrimagnetic", "kind_of_order_is_decided_in_this_method": false}, "notes_on_the_results": {"notes": ["Within 1.5 eV of the Fermi level the density of states, per eV and atom and averaged over about 0.1 eV, is highest (1.11) at the lower end of that range. Unaveraged, it is under 0.002, as in a gap or a very light band, from about +0.72 to +1.67 eV.", "The remaining notes are on the crystal's structure and ground state.", "The Cr ions lie on a symmetry axis and, by a rough count from the net moment, may have their d level partly filled, and no run started from a Jahn–Teller distortion that alternates from ion to ion. So r²SCAN+U could have missed a gap that needs such a distortion, or an order of the orbitals or charges.", "The electrons with a U may settle in several states, and this is the lowest that a search found in this cell.", "The crystal comes out as a metal with its U, which suits insulators: a U favours moments, and an order of charges or orbitals that would open a gap can be missed."]}, "run_times": {"this_property": ["Our DFT code, r²SCAN+U single point with density of states, 2 runs (30 atoms, 147 k-points, 980-point k-mesh for the density of states, spin-polarised): 64 to 93 s each on 16 vCPUs (AMD EPYC).", "Of these, the runs added for the analysis of the shells (methods run: r²SCAN+U) used 17 vCPU-minutes.", "Of these, the runs added for the analysis of the Fermi level (methods run: r²SCAN+U) used 25 vCPU-minutes.", "A calculation may also rest on runs that weren't added for it."]}}